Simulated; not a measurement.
{"formula": "Ba3Ag4Zn4", "space_group": "Immm", "property": "orbital make-up of the electronic states", "method": {"name": "r²SCAN, with Löwdin's projections of the states", "program": "our DFT code", "known_error": "In our tests on 61 crystals, our DFT code and VASP agreed within 0.05 eV on a centre and 1 point on a share nine times in ten, but another choice of orbitals often changes a share by 10 to 60% of itself, and typically moves a centre by 0.1 eV, or by 0.3 for an early metal's d and 0.7 for a metal's p."}, "notes": ["Our DFT code projects the states on free atoms' orbitals, made orthogonal by Löwdin's method, and our own script averages over energy, so counts and shares are approximate.", "A shell's centre is the mean energy of the middle 80% of its filled states, over all its element's atoms, and its marks are the means around their 10% and 90% points. Its count includes its share of the bonds, so a formally empty shell has one too.", "In our tests against measurement (in arXiv:1505.05245 and arXiv:2007.11150), r²SCAN put the d states of Zn and Cd 1.6 to 3.2 eV too high.", "Energies are from the Fermi level, and states are counted down to −12 eV, or −17 for Ba 5p and Zn 3d. A shell may have gaps between its marks, so its centre is a mean and needn't be a level. Weight in a distant band can pull a mark far out, and the centre too.", "Densities of states are of both spins, and are converged to about 5%, except beside narrow peaks and in dips. Those at the Fermi level are averaged over about 0.1 eV, so beside a steep edge they take in its tail.", "The empty d shell of Ba is projected on for the shares, and not for the counts.", "The d shell of Ba is wide enough to take in part of the neighbours' states, so its weight at the Fermi level can be too high.", "These states are calculated without spin–orbit coupling, which would split Ba 5p."], "caution": "Some of these results are doubtful; see the notes after them.", "structure": {"cell": {"a": 4.662, "b": 4.672, "c": 26.762}, "sites": [["Ba", "2a", 0, 0, 0], ["Ba", "4j", 0.5, 0, 0.3486], ["Ag", "4i", 0, 0, 0.2495], ["Ag", "4j", 0.5, 0, 0.1012], ["Zn", "4i", 0, 0, 0.4505], ["Zn", "4j", 0.5, 0, 0.2028]], "relaxed_in": "r²SCAN", "starting_structure": "a calculated one from the Alexandria database"}, "values": {"filled_shells": {"Ba 5p": {"electrons_per_atom": 6.0, "centre_eV": -14.1, "lower_mark_eV": -14.3, "upper_mark_eV": -14.0}, "Ag 4d": {"electrons_per_atom": 9.9, "centre_eV": -5.06, "lower_mark_eV": -5.8, "upper_mark_eV": -4.6}, "Zn 3d": {"electrons_per_atom": 10.0, "centre_eV": -7.51, "lower_mark_eV": -7.6, "upper_mark_eV": -7.2}}, "states_at_the_fermi_level_per_eV_per_atom": 0.58, "mean_states_per_eV_per_atom_in_ranges_from_the_fermi_level": {"−1.5 to 0 eV": 0.37, "−0.3 to 0 eV": 0.5, "0 to 0.3 eV": 0.65, "0 to 1.5 eV": 0.73}, "shares_at_the_fermi_level_percent": {"Ba 5d": 42, "Ag 4d": 2, "the rest": 55}, "states_at_the_fermi_level_per_eV_per_atom_of_its_element": {"Ba 5d": 0.9, "Ag 4d": 0.03, "Zn 3d": 0.005}}, "ground_state": {"method": "r²SCAN", "program": "our DFT code", "energy_above_hull_meV_per_atom": 50, "magnetic_order": "none"}, "notes_on_the_results": {"notes": ["Within 1.5 eV of the Fermi level the density of states, per eV and atom and averaged over about 0.1 eV, is highest (0.93) at +0.60 eV. It stays above half of that from −0.38 to +1.48 eV. Within 1.5 eV of the Fermi level it is lowest (0.25) at −1.05 eV.", "The rest of the states lies in shells that aren't named, such as most elements' outer s, or in no orbital, as between the atoms. At the Fermi level it is so large that the named shells are a poor description. Most metals' empty p shells aren't projected on, so their neighbours' counts and shares take in part of that weight."]}, "run_times": {"this_property": ["Our DFT code, r²SCAN single point with density of states, 2 runs (11 atoms, 8×8×8 k-mesh, 14×14×14 k-mesh for the density of states): 76 to 77 s each on 16 vCPUs (AMD EPYC).", "Of these, the runs added for the analysis of the shells (methods run: r²SCAN) used 21 vCPU-minutes.", "Of these, the runs added for the analysis of the Fermi level (methods run: r²SCAN) used 20 vCPU-minutes.", "A calculation may also rest on runs that weren't added for it."]}}